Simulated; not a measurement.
{"formula": "Ce3Pd3Bi4", "space_group": "I-43d", "property": "relaxed structure and ground state", "method": {"name": "SCAN", "program": "VASP 6.6.1", "in_general": "The crystal is relaxed with density functional theory in VASP, a plane-wave PAW code, using SCAN, a meta-GGA functional, with spin. DFT starts from a learned potential's guess (PET-MAD or PET-OMat) where that lies near the starting structure, and from the starting structure too where the guess goes far. A few collinear magnetic orders are tried wherever a moment survives, and the relaxation keeps the starting symmetry unless such an order lowers it. All this is at 0 K, for perfectly ordered crystals, without zero-point energy, spin–orbit coupling, a Hubbard U or long-range dispersion forces. VASP gives the energies, forces and stresses, and our own optimiser moves the atoms and the cell, with the stress corrected for the finite cutoff.", "caveats": ["Spin–orbit coupling, which is left out, may narrow or close this gap. In our tests on 266 insulators with bismuth, pooled over methods from PBE and r²SCAN to hybrids and G₀W₀, it took 0.45 eV off the gap in the median, and up to 1.7."]}, "notes": ["Ce's 4f electrons are in the valence. Functionals often place such levels poorly, and we haven't tested SCAN on them."], "values": {"volume_Å3_per_atom": 24.64, "density_g_per_cm3": 10.62, "formation_energy_eV_per_atom": -0.891, "band_gap_eV": 0.34, "least_direct_gap_eV": 0.36, "magnetic_order": "none"}, "structure": {"cell": {"a": 9.952}, "sites": [["Ce", "12a", 0.375, 0, 0.25], ["Pd", "12b", 0.875, 0, 0.25], ["Bi", "16c", 0.0845, 0.0845, 0.0845]], "relaxed_in": "SCAN", "starting_structure": "a calculated one from the Materials Project", "before_relaxation": {"space_group": "I-43d", "cell": {"a": 10.017}, "sites": [["Ce", "12a", 0.375, 0, 0.25], ["Pd", "12b", 0.875, 0, 0.25], ["Bi", "16c", 0.0849, 0.0849, 0.0849]]}}, "notes_on_the_results": {"notes": ["Relaxed Ce₃Pd₃Bi₄: space group I-43d, 20 atoms in the primitive cell, 24.64 Å³ per atom, 10.62 g/cm³", "Neighbours: Ce has 4 Pd at 3.05 Å and 8 Bi (4 at 3.43 and 4 at 3.46 Å). Pd has 4 Bi at 2.79 Å and 4 Ce at 3.05 Å. Bi has 3 Pd at 2.79 Å and 6 Ce (3 at 3.43 and 3 at 3.46 Å). The shortest Bi–Bi distance is 3.70 Å.", "Formation energy: −0.891 eV per atom, from fcc Ce (space group Fm-3m), fcc Pd (space group Fm-3m, ferromagnetic in SCAN, unlike the real metal) and rhombohedral Bi (space group R-3m).", "Magnetism: no moments survive from a start with parallel spins.", "Band gap (SCAN): 0.34 eV, indirect, from H to N. The least direct gap is 0.36 eV, at a point near k = (0.9, 0, 0). Spin–orbit coupling, which is left out, may narrow or close this gap. In our tests on 266 insulators with bismuth, pooled over methods from PBE and r²SCAN to hybrids and G₀W₀, it took 0.45 eV off the gap in the median, and up to 1.7. Here k is in the reciprocal axes of the conventional cell."]}, "run_times": {"this_calculation": ["VASP, SCAN single point (20 atoms, 3×3×3 k-mesh, spin-polarised, light settings): 31 min on 4 vCPUs (AMD EPYC).", "VASP, SCAN single point (20 atoms, 4×4×4 k-mesh): 14 min on 16 vCPUs (Intel Xeon).", "The learned potential PET-OMat, finite-difference Hessian to precondition DFT's relaxation (20 atoms): 12 s on 4 vCPUs (AMD EPYC).", "VASP, SCAN relaxation (20 atoms, 3×3×3 k-mesh, 3 steps): 33 min on 16 vCPUs (Intel Xeon).", "VASP, SCAN single point with band energies (20 atoms, 4×4×4 k-mesh, bands at 77 k-points): 70 min on 16 vCPUs (Intel Xeon).", "Together these used 33 vCPU-hours."]}}